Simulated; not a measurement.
{"formula": "AgIrTeO6", "space_group": "P-31c", "property": "electric field gradients and quadrupole couplings", "method": {"name": "r²SCAN", "program": "dft", "known_error": "These runs use the DFT code's usual PAW data, as the ground state did."}, "notes": ["The gradients are for atoms at rest. Vzz is the tensor's principal value of largest size. A coupling is the size of eQVzz/h, for the isotope's tabulated quadrupole moment Q (Stone, IAEA, INDC(NDS)-0833, 2021).", "Spin–orbit coupling is left out, which can move the gradients at and beside Ir and Te. In our tests it moved some heavy elements' by next to nothing, and Bi's in Bi₂Se₃ by over half.", "The gradients are those of the magnetic state, whose order, uneven filling of the orbitals or slight distortion can give a site a gradient or an asymmetry that the structure's symmetry forbids. Where it makes a site's atoms differ, the largest is given. An NQR line leaves out the hyperfine field of that order, which would split it.", "The gradient at Ir depends on how its open d shell is filled, which spin–orbit coupling, left out here, can change. In our tests on four salts of Fe with nearly degenerate d orbitals, the splittings were mostly 1.6 to 3 times too large.", "The remaining notes are on the crystal's structure and ground state.", "The magnetic orders were compared without spin–orbit coupling, which is strong on Ir, and can change which is lowest.", "r²SCAN can choose the wrong magnetic order, or give one to a crystal that really has none."], "caution": "The crystal's structure or ground state is in some doubt; see the notes after the results.", "values": {"sites": {"Ag": {"Vzz_1e21_V_per_m2": 0.042, "asymmetry": 0.53}, "Ir": {"Vzz_1e21_V_per_m2": -16.3, "asymmetry": 0.01, "Vzz_axis": "along c", "isotope": "191Ir", "quadrupole_coupling_size_MHz": 321, "highest_NQR_line_MHz": 160}, "Te": {"Vzz_1e21_V_per_m2": 7.86, "asymmetry": 0.0}, "O": {"Vzz_1e21_V_per_m2": -10.6, "asymmetry": 0.61, "isotope": "17O", "quadrupole_coupling_size_MHz": 6.58, "highest_NQR_line_MHz": 1.86}}}, "structure": {"cell": {"a": 5.224, "c": 9.811}, "sites": [["Ag", "2b", 0, 0, 0], ["Ir", "2c", "1/3", "2/3", 0.25], ["Te", "2d", "2/3", "1/3", 0.25], ["O", "12i", -0.0008, 0.3734, 0.1404]], "relaxed_in": "r²SCAN", "starting_structure": "a calculated one from the Alexandria database"}, "ground_state": {"method": "r²SCAN", "program": "dft", "energy_above_hull_meV_per_atom": 22, "magnetic_order": "antiferromagnetic", "kind_of_order_is_decided_in_this_method": false}, "notes_on_the_results": {"notes": ["By Löwdin's projections in the DFT code, Ir's d orbitals hold 6.81 electrons, and dxy + dx²−y² − (dxz + dyz)/2 − dz² is −0.27, with z along the axis of Vzz. These counts move charge from anions to cations, so they compare only between sites with like neighbours, and to about 0.03 electron. A positive imbalance makes Vzz more positive, but uneven p orbitals, which aren't counted, often outweigh it.", "The gradient at Ir is less sure than the known error says.", "The remaining notes are on the crystal's structure and ground state.", "The magnetic order is undecided, since the states that were compared may fill their orbitals differently.", "Without a U, the gap in r²SCAN of a compound with moments on an open d shell can be several times too narrow.", "We don't give the band gap with spin–orbit coupling, which is in doubt."]}, "run_times": {"this_property": ["r²SCAN single point with electric field gradients (18 atoms, 864 k-points, spin-polarised): 2.7 min on 16 vCPUs (Intel Xeon).", "r²SCAN single point with electric field gradients on a coarser k-mesh as a check (18 atoms, 405 k-points, spin-polarised): 2.9 min on 16 vCPUs (Intel Xeon).", "r²SCAN single point (18 atoms, 405 k-points, spin-polarised): 1.7 min on 16 vCPUs (AMD EPYC).", "Together these used 2.0 vCPU-hours."]}}